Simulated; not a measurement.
{"material": "amorphous La₅₄Al₂₃Sr₁₆Si₇ oxide", "family": "amorphous high-κ oxides", "design": {"base": "La", "second": "Sr", "second_percent": 16, "third": "Al", "third_percent": 23, "fourth": "Si", "fourth_percent": 7, "nitrogen": 0}, "nominal_atomic_percent": {"Al": 9.37, "La": 22.0, "O": 59.27, "Si": 2.85, "Sr": 6.52}, "method": "One cell of this glass, which learned potentials quenched from the melt and DFT then relaxed. One cell's values scatter about the glass's. Springs kept the hot anions from pairing. So fast a quench leaves more disorder than a real glass has, and the composition may really crystallise or unmix. VASP then calculated the cells in r²SCAN+rVV10 at one k-point, without spin. A cell counts as relaxed if no force is over 0.15 eV/Å. A learned potential proposes how the ions follow a strain or a field, and directions in which it slides are pinned. That can leave one cell's modulus a fifth too high. The moduli are Voigt's averages, an upper bound. Neighbours are counted within 1.32 times the cation's usual distance to its three nearest anions, and their means are over the cations. The mean bond length averages each kind of bond's median. The formation energy is from the elements' crystals and molecules, whose runs had their own cutoff and k-meshes, with no correction. The electrons' responses are plain r²SCAN's. The spectrum is of independent electrons on a finer mesh, with the empty bands raised by HSE06's shift. Tauc's line is fitted where α is 30,000 to 200,000 per cm, and no gap is given where it ends well below the cells' lowest transitions. The index is at 633 nm, from ε∞ in a finite field, with that spectrum's dispersion.", "check_against_measurements": {"summary": "Against measurements on dense films and bulk glasses of oxides and oxynitrides, this method's mean error, and its root-mean-square error in a change, were: density 1% low and 5% (45 cases); Young's modulus 18% low and 21% (29 cases); index 1% high and 3% (34 cases); dielectric constant κ 3% low and 37% (76 cases); Tauc gap 13% low and 23% (31 cases, and 1 with no value). Over amorphous materials of all sorts, they were 1% high and 2% for 50 bond lengths, and 1% high and 13% for 53 coordination numbers. No formation energy or thermal conductivity was compared.", "properties": {"density": {"bar": "met", "least_change_taken_as_resolved": "12%"}, "Young's modulus": {"bar": "missed, with an error in a change of 21% (23% among films), against a bar of 11% and 64% for predicting no change", "least_change_taken_as_resolved": "26%"}, "refractive index": {"bar": "missed, with an error in a change of 4.1% among films, against a bar of 3.5% and 19% for predicting no change", "least_change_taken_as_resolved": "7%"}, "dielectric constant κ": {"bar": "missed, with an error in a change of 37% (45% among films), against a bar of 15% and 90% for predicting no change", "least_change_taken_as_resolved": "57%"}, "Tauc gap": {"bar": "missed, with an error in a change of 23%, against a bar of 9% and 39% for predicting no change", "least_change_taken_as_resolved": "26%"}, "mean bond length": {"bar": "missed, with an error in a change of 2.7% among films, against a bar of 2% and 22% for predicting no change", "least_change_taken_as_resolved": "4%"}, "mean coordination number": {"bar": "missed, with an error in a change of 13% (15% among films), against a bar of 10% and 69% for predicting no change", "least_change_taken_as_resolved": "17%"}}}, "known_limit": "In the comparison with measurements, five of nine films with much La or Zr had a calculated κ of 1.6 to 1.8 times the measured one, though two of LaLuO₃ had a third too little. So a rise in κ that comes from adding either may not be real.", "atoms_in_the_cell": {"Al": 10, "La": 22, "O": 60, "Si": 3, "Sr": 6}, "density_g_per_cm3": 5.231, "youngs_modulus_gpa": 86.225, "mean_coordination": 5.878, "mean_bond_length_angstrom": 2.336, "formation_energy_ev_per_atom": -3.505, "static_dielectric_constant": 18.458, "refractive_index": 1.917, "tauc_gap_ev": 5.418, "bulk_modulus_gpa": 86.708, "shear_modulus_gpa": 32.312, "electronic_dielectric_constant": 3.581, "hse06_gap_between_levels_at_gamma_ev": 4.887, "failures": [], "structure_from_the_learned_potential": {"cubic_cell_side_angstrom": 11.608, "positions_angstrom": {"Al": [[3.425, 1.472, 8.833], [10.093, 5.227, 0.606], [10.348, 10.747, 10.617], [7.982, 0.838, 10.52], [5.148, 7.916, 3.543], [10.881, 10.657, 7.167], [2.62, 7.205, 10.46], [5.583, 9.832, 5.775], [8.114, 11.362, 5.141], [9.782, 3.643, 9.955]], "La": [[1.741, 4.38, 11.146], [4.655, 1.896, 0.502], [8.404, 7.777, 11.123], [10.886, 1.755, 1.098], [8.721, 2.759, 4.551], [4.53, 7.51, 7.728], [7.124, 10.981, 1.764], [0.07, 8.097, 1.529], [3.273, 4.26, 7.632], [1.974, 10.514, 11.173], [8.45, 5.743, 7.894], [5.054, 1.792, 4.501], [3.238, 10.593, 2.974], [11.197, 10.885, 3.873], [10.901, 5.046, 3.469], [5.355, 10.732, 9.841], [4.94, 8.046, 0.568], [1.395, 7.682, 5.662], [6.857, 2.34, 7.905], [6.218, 5.171, 5.258], [2.671, 10.839, 6.759], [11.476, 7.831, 8.94]], "O": [[1.74, 2.265, 1.221], [10.206, 9.109, 2.992], [10.764, 3.861, 5.609], [2.539, 2.666, 9.755], [9.326, 6.645, 1.401], [5.115, 3.439, 6.367], [6.761, 6.806, 6.911], [6.584, 0.814, 11.582], [11.33, 8.983, 6.893], [7.278, 9.852, 5.363], [5.513, 6.234, 3.175], [5.465, 9.783, 7.556], [6.427, 6.326, 11.137], [11.258, 3.197, 10.792], [0.169, 5.558, 0.942], [5.571, 3.929, 11.502], [6.695, 3.277, 3.687], [8.53, 0.167, 3.503], [3.652, 8.245, 2.675], [1.478, 3.808, 3.446], [3.276, 6.049, 6.207], [6.742, 9.386, 11.282], [0.09, 0.237, 10.926], [2.58, 1.373, 3.683], [10.205, 3.797, 8.241], [1.01, 3.712, 7.359], [5.073, 1.549, 9.338], [10.984, 1.606, 3.436], [7.446, 0.014, 9.066], [3.079, 6.348, 0.339], [11.115, 6.037, 7.152], [4.525, 11.077, 5.138], [1.717, 6.087, 9.433], [10.349, 10.662, 8.848], [8.628, 5.435, 4.063], [4.952, 8.295, 5.221], [7.24, 1.154, 5.76], [3.024, 1.686, 7.141], [9.101, 7.769, 8.918], [2.936, 11.428, 9.197], [2.507, 8.634, 7.435], [7.882, 3.902, 6.456], [3.834, 3.306, 2.412], [1.317, 8.333, 10.89], [9.448, 5.265, 10.566], [6.366, 8.82, 2.61], [9.582, 11.03, 6.048], [1.68, 9.933, 4.755], [9.137, 0.019, 11.573], [1.107, 10.343, 1.875], [4.509, 5.42, 9.416], [3.96, 8.318, 10.048], [8.65, 2.339, 9.975], [4.07, 10.612, 0.477], [5.267, 0.612, 2.459], [6.912, 4.484, 9.195], [0.728, 6.806, 3.544], [9.624, 3.82, 1.594], [0.476, 0.254, 6.834], [10.393, 9.087, 11.178]], "Si": [[2.354, 2.662, 2.686], [5.827, 5.015, 10.301], [11.203, 4.419, 7.082]], "Sr": [[7.135, 4.798, 1.824], [2.99, 5.766, 2.77], [1.011, 2.193, 5.39], [8.382, 7.859, 3.755], [0.373, 1.659, 8.915], [8.081, 9.657, 7.776]]}}, "structure_relaxed_by_dft": {"cubic_cell_side_angstrom": 11.583, "positions_angstrom": {"Al": [[3.434, 1.473, 8.812], [10.08, 5.185, 0.619], [10.342, 10.712, 10.595], [7.984, 0.826, 10.493], [5.081, 7.923, 3.547], [10.844, 10.632, 7.137], [2.63, 7.17, 10.434], [5.56, 9.827, 5.764], [8.078, 11.342, 5.126], [9.753, 3.638, 9.929]], "La": [[1.739, 4.366, 11.139], [4.646, 1.885, 0.509], [8.428, 7.73, 11.092], [10.886, 1.718, 1.112], [8.683, 2.736, 4.522], [4.501, 7.511, 7.723], [7.106, 10.961, 1.759], [0.057, 8.067, 1.517], [3.255, 4.253, 7.631], [1.978, 10.459, 11.156], [8.453, 5.739, 7.85], [5.026, 1.808, 4.519], [3.245, 10.582, 2.976], [11.179, 10.815, 3.889], [10.856, 5.05, 3.477], [5.363, 10.707, 9.829], [4.957, 8.001, 0.578], [1.427, 7.667, 5.625], [6.867, 2.342, 7.892], [6.2, 5.18, 5.248], [2.674, 10.813, 6.766], [11.497, 7.828, 8.862]], "O": [[1.77, 2.242, 1.189], [10.136, 9.101, 2.961], [10.726, 3.824, 5.584], [2.569, 2.689, 9.729], [9.323, 6.612, 1.414], [5.098, 3.458, 6.367], [6.749, 6.84, 6.901], [6.585, 0.814, 11.549], [11.248, 8.957, 6.799], [7.251, 9.822, 5.344], [5.501, 6.26, 3.153], [5.412, 9.777, 7.541], [6.426, 6.302, 11.142], [11.229, 3.195, 10.775], [0.179, 5.528, 0.973], [5.548, 3.905, 11.448], [6.664, 3.297, 3.684], [8.483, 0.198, 3.491], [3.594, 8.222, 2.656], [1.449, 3.791, 3.419], [3.282, 6.061, 6.2], [6.745, 9.328, 11.265], [0.114, 0.227, 10.894], [2.584, 1.37, 3.663], [10.173, 3.793, 8.218], [1.006, 3.679, 7.331], [5.083, 1.538, 9.301], [10.988, 1.548, 3.423], [7.457, 11.565, 9.044], [3.091, 6.319, 0.34], [11.109, 6.02, 7.091], [4.51, 11.084, 5.143], [1.74, 6.048, 9.395], [10.355, 10.604, 8.827], [8.577, 5.452, 4.083], [4.864, 8.314, 5.217], [7.2, 1.153, 5.754], [3.02, 1.679, 7.12], [9.11, 7.732, 8.891], [2.916, 11.421, 9.196], [2.407, 8.613, 7.511], [7.868, 3.896, 6.436], [3.827, 3.329, 2.402], [1.317, 8.276, 10.859], [9.432, 5.255, 10.56], [6.282, 8.863, 2.632], [9.54, 11.039, 6.042], [1.714, 9.907, 4.759], [9.138, 0.016, 11.554], [1.105, 10.311, 1.881], [4.53, 5.451, 9.367], [3.958, 8.311, 10.052], [8.635, 2.323, 9.926], [4.071, 10.657, 0.473], [5.274, 0.63, 2.476], [6.931, 4.487, 9.173], [0.707, 6.802, 3.551], [9.596, 3.793, 1.626], [0.481, 0.24, 6.811], [10.391, 9.059, 11.166]], "Si": [[2.352, 2.658, 2.666], [5.83, 5.008, 10.27], [11.177, 4.396, 7.053]], "Sr": [[7.104, 4.791, 1.815], [2.964, 5.754, 2.757], [0.996, 2.165, 5.36], [8.319, 7.86, 3.751], [0.393, 1.653, 8.9], [8.071, 9.6, 7.744]]}}, "run_times": ["melt and quench on the learned potential PET-MAD-S 1.6 (with VASP's single points, to correct its pressure), 6 runs (96 to 103 atoms): 5,562 to 8,272 s each on 4 vCPUs (AMD EPYC).", "r²SCAN+rVV10 relaxation in VASP, 6 runs (96 to 103 atoms): 718 to 3,343 s each on 16 vCPUs (AMD EPYC, Intel Xeon).", "r²SCAN response to a field in VASP, 4 runs (96 to 103 atoms): 2,023 to 6,559 s each on 16 vCPUs (AMD EPYC, Intel Xeon).", "r²SCAN+rVV10 force constants in VASP, 4 runs (96 to 103 atoms): 941 to 3,540 s each on 16 vCPUs (AMD EPYC).", "r²SCAN+rVV10 elastic constants in VASP, with no result: 3,012 s on 16 vCPUs (AMD EPYC).", "HSE06 levels in VASP, 4 runs (96 to 103 atoms): 239 to 525 s each on 16 vCPUs (AMD EPYC, Intel Xeon).", "r²SCAN optical spectrum in VASP, 4 runs (96 to 103 atoms): 645 to 1,967 s each on 16 vCPUs (AMD EPYC, Intel Xeon).", "r²SCAN+rVV10 elastic constants in VASP, 5 runs (100 to 103 atoms): 1,073 to 3,542 s each on 16 vCPUs (AMD EPYC, Intel Xeon)."]}